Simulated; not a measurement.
{"formula": "Ti5Al2", "space_group": "C2/m", "property": "magnetic ground state among collinear orders", "method": {"name": "r²SCAN", "program": "dft", "known_error": "On metals with no moment on V to Ni or in an f shell in our tests, it told rightly whether a magnet has a net moment or is an antiferromagnet in 4 of 7, gave moments to 7 of 18 that have no magnetic order, and made weak magnets' moments several times too large. Its competing phases and elements may have used any of our builds. Put on one zero, their energies agreed within 0.13 meV per atom in nine of ten, but about one magnetic run in fifty ended in another state."}, "notes": ["The moments are spins alone, and a site's is that within a sphere whose radius is about 0.4 of its atom's shortest bond.", "A label such as Ti1 counts that element's sites, in the structure's order."], "caution": "Some of these results are doubtful; see the notes after them.", "structure": {"cell": {"a": 9.408, "b": 3.876, "c": 6.457, "beta": 96.61}, "sites": [["Ti", "2a", 0, 0, 0], ["Ti", "4i", 0.1445, 0, 0.4264], ["Ti", "4i", 0.2819, 0, 0.8568], ["Al", "4i", 0.4284, 0, 0.2874]], "relaxed_in": "r²SCAN", "starting_structure": "a calculated one from the Alexandria database"}, "values": {"magnetic_order": "antiferromagnetic", "kind_of_order_is_decided_in_this_method": true, "net_moment_μB_per_formula_unit": 0.0, "site_moments_μB": {"Ti1": [0.64, -0.64], "Ti2": [0.4, -0.4], "Ti3": [0.52, -0.52]}, "list_of_orders": [{"order": "the ground state's order (spins opposed in half of the Ti3–Ti3 pairs at 2.77 Å, half of the Ti2–Ti3 pairs at 2.81 Å, 2/3 of the Ti1–Ti3 pairs at 2.89 Å and half of the Ti3–Ti3 pairs at 4.97 Å)", "energy_meV_per_magnetic_atom": -8.1}, {"order": "spins opposed in all of the Ti3–Ti3 pairs at 2.77 Å, none of the Ti2–Ti3 pairs at 2.81 Å, 2/3 of the Ti1–Ti3 pairs at 2.89 Å and all of the Ti3–Ti3 pairs at 4.97 Å", "energy_meV_per_magnetic_atom": -4.8}, {"order": "spins opposed in none of the Ti3–Ti3 pairs at 2.77 Å, all of the Ti1–Ti3 pairs at 2.89 Å and all of the Ti3–Ti3 pairs at 4.97 Å (0.4 μB on only 3/5 of the Ti)", "energy_meV_per_magnetic_atom": -1.9}, {"order": "spins opposed in none of the Ti3–Ti3 pairs at 2.77 Å, all of the Ti1–Ti3 pairs at 2.89 Å and none of the Ti3–Ti3 pairs at 4.97 Å (0.3 μB on only 3/5 of the Ti)", "energy_meV_per_magnetic_atom": 0}]}, "ground_state": {"method": "r²SCAN", "program": "dft", "energy_above_hull_meV_per_atom": 39}, "notes_on_the_results": {"notes": ["By their coarse meshes of k-points, the list's energies can be several meV off.", "Spins are opposed in half of the Ti3–Ti3 pairs at 2.79 Å and in half of the Ti2–Ti3 pairs at 2.81 Å. DFT often gives a metal weak moments that the real one lacks, so this one's may not be real.", "This is the lowest state found from 13 collinear starts. The list's distances and energies, per Ti, are from rougher runs with fewer k-points, on the structure relaxed from parallel spins. With the two compared states relaxed and with the full k-points, this state lies 9.1 meV per Ti below the state that parallel spins led to. Some spins of a parallel start turned over by themselves, so there is no relaxed parallel state to compare with. The list leaves out further states, from −1.3 up.", "In its magnetic order, a distortion strains the crystal by up to 0.3%, which is averaged out in the structure that is given."]}}